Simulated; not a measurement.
{"formula": "MgTi2O5", "space_group": "C2/c", "property": "dielectric response", "method": {"name": "r²SCAN perturbation theory, at 0 K", "program": "dft"}, "notes": ["The indices and the reflectance, at normal incidence, hold well below the gap and above the vibrations, and the polarisability is by Clausius and Mossotti's relation. A single permittivity is a mean over directions, and the single index and the reflectance follow from the mean electronic permittivity. The principal indices are listed lowest first, and the birefringence is their spread.", "Tensors have x along a and y in the plane of a and b, and a Born tensor is that of the atom at its site's listed position, with a row for each direction of the field. An element's sites are numbered in the structure's order.", "The listed frequencies are harmonic, at Γ and transverse, with each degenerate set given once. Stability away from Γ wasn't calculated.", "The remaining notes are on the crystal's structure and ground state.", "In a wide-gap oxide of Ti, V, Nb, Ta, Mo or W, the gap in r²SCAN is typically 0 to 15% below the measured edge of absorption, by our tests."], "caution": "Some of these results are doubtful; see the notes after them.", "structure": {"cell": {"a": 10.004, "b": 5.124, "c": 7, "beta": 110.33}, "sites": [["Mg", "4a", 0, 0, 0], ["Ti", "8f", 0.1343, 0.4843, 0.2216], ["O", "4e", 0, 0.2171, 0.25], ["O", "8f", 0.0864, 0.3518, 0.9458], ["O", "8f", 0.1942, 0.173, 0.6638]], "relaxed_in": "r²SCAN", "starting_structure": "a calculated one from the Open Quantum Materials Database"}, "values": {"static_permittivity": 33.5, "electronic_permittivity": 5.12, "ionic_permittivity": 28.4, "refractive_index": 2.26, "principal_refractive_indices": [2.16, 2.249, 2.373], "birefringence": 0.213, "reflectance_below_the_gap": 0.15, "electronic_polarisability_Å3_per_formula_unit": 11.6, "static_permittivity_tensor": [[40.2, 0, -6.1], [0, 16.8, 0], [-6.1, 0, 43.5]], "electronic_permittivity_tensor": [[5.55, 0, -0.2], [0, 4.66, 0], [-0.2, 0, 5.14]], "born_charges_e": [{"site": "Mg", "mean": 2.31, "tensor": [[2.13, -0.18, 0.12], [-0.1, 2.73, 0.38], [0.29, -0.1, 2.07]]}, {"site": "Ti", "mean": 5.38, "tensor": [[5.99, 0.75, -0.34], [-0.26, 4.62, -0.7], [-0.37, 0.98, 5.53]]}, {"site": "O1", "mean": -2.44, "tensor": [[-3.23, 0, 0.37], [0, -2.29, 0], [0.4, 0, -1.8]]}, {"site": "O2", "mean": -2.7, "tensor": [[-2.32, -0.22, 0.76], [-0.09, -1.63, 0.23], [0.64, 0.07, -4.14]]}, {"site": "O3", "mean": -2.62, "tensor": [[-3.13, 1.75, -0.67], [1.7, -3.21, 0.33], [-0.62, 0.21, -1.53]]}], "infrared_active_frequencies_cm-1": [171, 195, 216, 219, 262, 271, 286, 323, 335, 339, 368, 383, 397, 398, 426, 438, 448, 500, 529, 568, 584, 633, 728, 747], "permittivity_that_each_adds": [7.41, 6.59, 0.01, 0.34, 3.22, 0.44, 2.32, 0.52, 0.0, 0.17, 0.84, 2.44, 1.41, 0.2, 0.03, 0.6, 0.21, 0.72, 0.17, 0.11, 0.06, 0.25, 0.0, 0.32], "other_optical_frequencies_cm-1": [143, 145, 192, 209, 274, 280, 293, 317, 377, 413, 416, 438, 463, 477, 480, 539, 545, 591, 595, 637, 785], "highest_polar_longitudinal_frequency_cm-1": 891}, "measured": ["Measured on MgTi2O5 (alloy, Cmcm): highest zone-centre phonon 784.4 cm⁻¹ (Raman).", "Measured on MgTi2O5 (alloy, Cmcm): highest zone-centre phonon 782.5 cm⁻¹ (Raman).", "Measured on MgTi2O5 (Cmcm): refractive index 2.11 (at 589 nm, least principal value).", "Measured on MgTi2O5 (Cmcm): refractive index 2.19 (at 589 nm, middle principal value).", "Measured on MgTi2O5 (pseudobrookite type, Cmcm): static permittivity 16 (ceramic, 293 K, at 1 MHz).", "Measured on MgTi2O5 (Cmcm): static permittivity 17.4 (powder, microwave dielectric measurement)."], "ground_state": {"method": "r²SCAN", "program": "dft", "energy_above_hull_meV_per_atom": 23, "magnetic_order": "none"}, "notes_on_the_results": {"notes": ["The k-mesh may be coarse for the vibrations. It wasn't refined further, since a small error in their forces would change the static permittivity by under 4%.", "Of the 28.4 that the ions add to the mean permittivity, 7.41 comes from the vibration at 171 cm⁻¹ (kinetic energy 56% Ti, 25% Mg and 19% O), 6.59 from that at 195 cm⁻¹ (61% Ti, 23% Mg and 16% O) and 3.22 from that at 262 cm⁻¹ (64% O and 27% Mg). The polar vibrations' mean frequency, weighted by what each adds and taken over inverse squares, is 224 cm⁻¹.", "The lowest optical vibration's kinetic energy is 98% Ti, and the highest one's 92% O.", "The structure's symmetry forbids piezoelectricity.", "The remaining notes are on the crystal's structure and ground state.", "The crystal lies 23 meV per atom above another structure of this formula, one from the Materials Project in space group Cmcm."], "on_the_method": {"known_error": "In our tests against measurements, in r²SCAN, electronic permittivities over 5, in transition metals' compounds, were typically 16% too high (12 crystals), and static ones from 20 to 40 were 16% off (20, mostly measured at room temperature)."}}, "run_times": {"this_property": ["r²SCAN DFPT Γ-point phonons, permittivity and Born charges with their ground state (16 atoms, 72 k-points, further k-points of its own for the field's response): 29 s on 16 vCPUs (AMD EPYC)."]}}